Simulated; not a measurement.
{"formula": "Li6GeO4Br2", "space_group": "F-43m", "property": "band gap", "method": {"name": "HSE06, without phonons or spin–orbit coupling, but for the values that name the coupling", "program": "dft", "known_error": "In our tests on crystals other than halides to which it gave 4 to 6 eV, HSE06 missed 14 measured band gaps by 0.4 eV on average, nearly always too narrow, and 28 edges of absorption by as much, either way."}, "notes": ["The change that spin–orbit coupling makes to the gap is from HSE06 made self-consistent with it."], "structure": {"cell": {"a": 8.909}, "sites": [["Li", "24f", 0.2766, 0, 0], ["Ge", "4c", 0.25, 0.25, 0.25], ["O", "16e", 0.3649, 0.3649, 0.3649], ["Br", "4a", 0, 0, 0], ["Br", "4d", 0.75, 0.75, 0.75]], "relaxed_in": "r²SCAN", "starting_structure": "a calculated one, made by putting other elements into a structure from the Materials Project or the Crystallography Open Database and relaxing it with the learned potential PET-OMat"}, "values": {"band_gap_eV": 5.79, "gap_type": "direct", "valence_top_at": "Γ", "conduction_bottom_at": "Γ", "least_direct_gap_eV": 5.79, "band_gap_with_spin_orbit_eV": 5.66, "least_direct_gap_with_spin_orbit_eV": 5.66}, "ground_state": {"method": "r²SCAN", "program": "dft", "energy_above_hull_meV_per_atom": 26, "band_gap_eV": 4.99, "magnetic_order": "none"}, "run_times": {"this_property": ["HSE06 single point with band energies (13 atoms, 3×3×3 k-mesh, bands at 4 k-points): 16 s on 16 vCPUs (Intel Xeon).", "r²SCAN+SOC single point with band energies (13 atoms, 4×4×4 k-mesh, with a search for the band edges over many further k-points): 4 s on 16 vCPUs (Intel Xeon).", "HSE06+SOC single point (13 atoms, 3×3×3 k-mesh): 44 s on 16 vCPUs (Intel Xeon).", "Together these used 17 vCPU-minutes."]}}